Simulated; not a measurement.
{"series": "Bilayers of one compound, of Bi₂Se₃'s type, in which one layer is the mirror image of the other", "what_changes": "the compound", "about": "These values are gathered from the members' own records, and the series may have further members that aren't given here. A pair of members is compared in the methods that have both. The methods disagree on it if two put it in opposite orders, each by more than any stated margin, and it's otherwise too close to tell if one is within that margin. Signs are counted likewise. A percentage is null where the mean size is within the margin. Agreement between methods doesn't show that they're right.", "quantities": [{"quantity": "the size of the change in the potential's step between the two hollow stackings, in mV", "methods_and_checks": ["Plane-wave PAW DFT in VASP, for free-standing layers with static nuclei, each in its method's own structure. Any values in HSE06 or the RPA are instead single points on the r²SCAN+rVV10 structures. Each layer's type of structure is assumed, and it may never have been made in that form. r²SCAN+rVV10's steps are 10% off measured ones in bilayers and 20% in thicker stacks, for BN and dichalcogenides. It puts MoS₂'s above those of WS₂, MoSe₂ and WSe₂, where the one study of all four puts it lowest. Barriers, binding energies and gaps weren't checked against measurements, and the one wall's width that was is 51% too large. "], "members": [{"member": "Two layers of Bi₂Se₃, antiparallel", "note": "Its HSE06 values are at 380 eV and 9×9 k-points, which is finer than in most cases.", "r²SCAN+rVV10": 24.4, "LDA": 68.1, "HSE06-D3(BJ)": 19.7}, {"member": "Two layers of Sb₂Te₃, antiparallel", "note": "In rev-vdW-DF2 with spin–orbit coupling a gap is under 0.15 eV, or closed. So small a gap is rough, since the k-mesh and the smearing can move it by a few hundredths of an eV or more. Its own record lists a doubt.", "r²SCAN+rVV10": 89.5, "LDA": 123.2, "HSE06-D3(BJ)": 86.6}, {"member": "Two layers of Bi₂SeTe₂, antiparallel", "r²SCAN+rVV10": 77.0, "LDA": 122.0, "HSE06-D3(BJ)": 73.0}, {"member": "Two layers of Bi₂Te₃, antiparallel", "r²SCAN+rVV10": 92.9, "LDA": 141.0, "HSE06-D3(BJ)": 90.5}], "agreement": {"margin": 1.0, "all methods": {"on_each_member's_sign": {"agree": 4, "disagree": 0}, "on_each_pair's_order": {"agree": 6, "disagree": 0}}, "LDA against r²SCAN+rVV10": {"on_each_member's_sign": {"agree": 4, "disagree": 0}, "on_each_pair's_order": {"agree": 6, "disagree": 0}, "mean_difference": 42.6, "mean_absolute_difference_as_percent_of_the_mean_size": 60.1, "mean_absolute_difference_in_changes_between_members_as_percent_of_their_mean_size": 20.4}, "HSE06-D3(BJ) against r²SCAN+rVV10": {"on_each_member's_sign": {"agree": 4, "disagree": 0}, "on_each_pair's_order": {"agree": 6, "disagree": 0}, "mean_difference": -3.5, "mean_absolute_difference_as_percent_of_the_mean_size": 4.9, "mean_absolute_difference_in_changes_between_members_as_percent_of_their_mean_size": 3.7}}}, {"quantity": "the barrier to sliding out of the lower hollow, in meV per cell"}, {"quantity": "the binding energy, in meV/Å²"}, {"quantity": "the spacing in the lower hollow, in Å", "methods_and_checks": ["Plane-wave PAW DFT in VASP, for free-standing layers with static nuclei, each in its method's own structure. Any values in HSE06 or the RPA are instead single points on the r²SCAN+rVV10 structures. Each layer's type of structure is assumed, and it may never have been made in that form. r²SCAN+rVV10's steps are 10% off measured ones in bilayers and 20% in thicker stacks, for BN and dichalcogenides. It puts MoS₂'s above those of WS₂, MoSe₂ and WSe₂, where the one study of all four puts it lowest. Barriers, binding energies and gaps weren't checked against measurements, and the one wall's width that was is 51% too large. "], "members": [{"member": "Two layers of Bi₂Se₃, antiparallel", "note": "Its HSE06 values are at 380 eV and 9×9 k-points, which is finer than in most cases.", "r²SCAN+rVV10": 2.883, "LDA": 2.54}, {"member": "Two layers of Sb₂Te₃, antiparallel", "note": "In rev-vdW-DF2 with spin–orbit coupling a gap is under 0.15 eV, or closed. So small a gap is rough, since the k-mesh and the smearing can move it by a few hundredths of an eV or more. Its own record lists a doubt.", "r²SCAN+rVV10": 3.097, "LDA": 2.732}, {"member": "Two layers of Bi₂SeTe₂, antiparallel", "r²SCAN+rVV10": 3.18, "LDA": 2.812}, {"member": "Two layers of Bi₂Te₃, antiparallel", "r²SCAN+rVV10": 3.094, "LDA": 2.727}], "agreement": {"margin": 0.005, "all methods": {"on_each_member's_sign": {"agree": 4, "disagree": 0}, "on_each_pair's_order": {"agree": 5, "disagree": 0, "too_close_to_tell": 1}}, "LDA against r²SCAN+rVV10": {"on_each_member's_sign": {"agree": 4, "disagree": 0}, "on_each_pair's_order": {"agree": 5, "disagree": 0, "too_close_to_tell": 1}, "mean_difference": -0.361, "mean_absolute_difference_as_percent_of_the_mean_size": 11.8, "mean_absolute_difference_in_changes_between_members_as_percent_of_their_mean_size": 8.6}}}, {"quantity": "the gap in the hollow that is lower in r²SCAN+rVV10, in eV", "methods_and_checks": ["Plane-wave PAW DFT in VASP, for free-standing layers with static nuclei, each in its method's own structure. Any values in HSE06 or the RPA are instead single points on the r²SCAN+rVV10 structures. Each layer's type of structure is assumed, and it may never have been made in that form. r²SCAN+rVV10's steps are 10% off measured ones in bilayers and 20% in thicker stacks, for BN and dichalcogenides. It puts MoS₂'s above those of WS₂, MoSe₂ and WSe₂, where the one study of all four puts it lowest. Barriers, binding energies and gaps weren't checked against measurements, and the one wall's width that was is 51% too large. "], "members": [{"member": "Two layers of Bi₂Se₃, antiparallel", "note": "Its HSE06 values are at 380 eV and 9×9 k-points, which is finer than in most cases.", "r²SCAN+rVV10": 0.882, "LDA": 0.425, "HSE06": 1.094}, {"member": "Two layers of Sb₂Te₃, antiparallel", "note": "In rev-vdW-DF2 with spin–orbit coupling a gap is under 0.15 eV, or closed. So small a gap is rough, since the k-mesh and the smearing can move it by a few hundredths of an eV or more. Its own record lists a doubt.", "r²SCAN+rVV10": 0.64, "LDA": 0.376, "HSE06": 0.791}, {"member": "Two layers of Bi₂SeTe₂, antiparallel", "r²SCAN+rVV10": 0.872, "LDA": 0.476, "HSE06": 1.05}, {"member": "Two layers of Bi₂Te₃, antiparallel", "r²SCAN+rVV10": 0.961, "LDA": 0.556, "HSE06": 1.126}]}, {"quantity": "a lone shear wall's width in the continuum model, in nm", "methods_and_checks": ["Plane-wave PAW DFT in VASP, for free-standing layers with static nuclei, each in its method's own structure. Any values in HSE06 or the RPA are instead single points on the r²SCAN+rVV10 structures. Each layer's type of structure is assumed, and it may never have been made in that form. r²SCAN+rVV10's steps are 10% off measured ones in bilayers and 20% in thicker stacks, for BN and dichalcogenides. It puts MoS₂'s above those of WS₂, MoSe₂ and WSe₂, where the one study of all four puts it lowest. Barriers, binding energies and gaps weren't checked against measurements, and the one wall's width that was is 51% too large. "], "members": [{"member": "Two layers of Bi₂Se₃, antiparallel", "note": "Its HSE06 values are at 380 eV and 9×9 k-points, which is finer than in most cases.", "r²SCAN+rVV10": 3.66, "LDA": 3.01}, {"member": "Two layers of Sb₂Te₃, antiparallel", "note": "In rev-vdW-DF2 with spin–orbit coupling a gap is under 0.15 eV, or closed. So small a gap is rough, since the k-mesh and the smearing can move it by a few hundredths of an eV or more. Its own record lists a doubt.", "r²SCAN+rVV10": 3.64, "LDA": 2.8}, {"member": "Two layers of Bi₂SeTe₂, antiparallel", "r²SCAN+rVV10": 3.86, "LDA": 3.01}, {"member": "Two layers of Bi₂Te₃, antiparallel", "r²SCAN+rVV10": 3.55, "LDA": 2.74}]}]}